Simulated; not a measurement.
{"material": "amorphous Hf₃₆Al₃₃Si₃₁ oxide", "nominal_atomic_percent": {"Al": 11.64, "Hf": 12.7, "O": 64.73, "Si": 10.93}, "how_its_cells_were_made": "The learned potential PET-MAD-S 1.6 cooled 6 melts of about 102 atoms (starting temperature 4200 to 4500 K) at 92 to 98 K/ps, with its pressure corrected to DFT's, to 45% of their starting temperature, and then to 300 K in a few ps. VASP, in r²SCAN+rVV10 without spin, then relaxed each glass's atoms and volume at 0 K. Springs kept the hot anions from pairing. So fast a quench leaves more disorder than a real glass has, and the composition may really crystallise or unmix.", "cell": "Number 5 of 6. One cell's values scatter about the glass's.", "atoms_in_the_cell": {"Al": 12, "Hf": 13, "O": 66, "Si": 11}, "structure": {"method": "A learned potential's quench, last relaxed in r²SCAN+rVV10 by our DFT code.", "cubic_cell_side_angstrom": 10.92, "positions_angstrom": {"Al": [[9.87, 1.48, 1.22], [1.19, 4.24, 5.79], [6.23, 3.09, 1.36], [0.55, 1.19, 4.69], [0.5, 9.45, 2.61], [3.48, 10.4, 1.36], [7.81, 7.22, 4.09], [9.45, 9.53, 4.69], [3.36, 4.26, 8.18], [2.85, 8.47, 3.44], [4.69, 9.31, 8.76], [8.71, 8.02, 1.22]], "Hf": [[0.29, 3.28, 9.07], [6.5, 4.7, 8.34], [9.05, 3.22, 6.52], [7.11, 10.85, 2.02], [4.47, 4.77, 5.26], [8.11, 1.04, 4.66], [4.61, 1.73, 10.06], [8.81, 4.96, 0.35], [1.32, 5.48, 0.04], [5.59, 8.09, 1.27], [10.67, 6.41, 3.43], [8.04, 1.85, 9.78], [5.36, 1.83, 7.02]], "O": [[1.13, 3.03, 4.35], [8.83, 10.21, 6.21], [0.09, 3.66, 7.02], [10.84, 10.46, 4.02], [7.53, 9.37, 0.85], [4.78, 2.65, 5.14], [8.13, 3.16, 4.43], [4.83, 6.43, 6.29], [8.23, 8.68, 8.4], [7.85, 4.67, 6.94], [9.73, 0.49, 10.63], [1.16, 7.84, 3.3], [5.49, 8.89, 7.28], [4.52, 5.22, 9.22], [7.92, 0.3, 8.58], [3.63, 2.52, 8.6], [5.19, 10.27, 1.7], [7.3, 1.78, 6.39], [6.66, 1.56, 0.51], [5.03, 3.61, 0.18], [8.05, 10.09, 3.76], [9.3, 2.89, 0.34], [0.6, 1.27, 1.77], [1.16, 9.96, 10.32], [6.26, 0.86, 3.85], [5.88, 8.5, 9.93], [2.59, 2.91, 2.25], [6.26, 2.45, 8.86], [2.97, 4.88, 3.94], [1.47, 7.37, 10.5], [8.62, 5.62, 3.9], [4.37, 0.3, 6.32], [3.03, 8.75, 8.71], [10.08, 9.02, 1.67], [3.08, 1.07, 0.55], [2.2, 9.87, 2.4], [1.3, 3.15, 0.04], [9.24, 2.75, 8.47], [4.25, 7.84, 2.65], [5.11, 3.92, 7.12], [7.5, 4.16, 1.99], [7.26, 7.57, 2.45], [4.9, 0.11, 9.11], [5.13, 2.68, 2.58], [3.49, 9.05, 0.23], [1.85, 4.68, 9.07], [8.67, 1.25, 2.46], [3.15, 5.35, 0.65], [0.35, 5.49, 4.98], [5.6, 6.22, 0.53], [2.75, 4.42, 6.53], [0.87, 4.94, 2.26], [7.04, 7.62, 5.55], [10.41, 4.94, 10.11], [6.13, 4.98, 4.13], [9.94, 1.68, 5.38], [0.74, 1.36, 9.1], [9.49, 7.87, 4.32], [6.67, 6.76, 8.17], [9.62, 6.39, 1.55], [10.33, 10.15, 8.35], [3.67, 0.68, 3.79], [1.85, 0.65, 5.65], [8.12, 7.08, 10.53], [7.44, 4.29, 10.03], [3.12, 9.27, 4.95]], "Si": [[3.22, 10.84, 5.24], [1.85, 2.07, 1.09], [1.88, 4.0, 3.17], [5.96, 7.5, 6.7], [7.55, 4.44, 3.64], [0.06, 10.92, 9.61], [4.89, 1.73, 3.81], [2.25, 8.74, 10.11], [8.79, 10.09, 7.85], [4.56, 5.18, 10.87], [7.26, 7.82, 9.35]]}}, "density": {"method": "The volume that VASP's r²SCAN+rVV10 gave after the learned potential's quench.", "known_error": "It was 4% from the measured density (root mean square) in 45 oxide glasses and dense films.", "g_per_cm3": 5.11}, "thermal_conductivity": {"method": "Calculated by the harmonic theory of Allen and Feldman, in r²SCAN+rVV10 without spin, by our plane-wave PAW DFT code. That relaxed the cell's atoms again at its volume, to 0.003 eV/Å, and found its force constants by perturbation theory, at 500 eV and Γ. They were interpolated to 4×4×4 wavevectors, with the long-ranged forces of the Born charges. A mode's diffusivity sums its couplings to the others by the heat flux, and we gave that sum's delta function a Gaussian's standard deviation of 1.3 meV, which is four spacings of the lower half of the modes. The modes have Bose–Einstein statistics, and the structure is frozen at every temperature. Anharmonicity, the long free paths of sound waves, any electrons' heat and a film's interfaces are left out.", "known_error": "It usually reads low, and it failed its check on films. For about 55 bulk oxide glasses at room temperature, it gave a median 0.8 of the measured value, and 0.65 to 1.1 for eight in ten. About a quarter of those were measured as diffusivities, which we multiplied by our own heat capacities. For 19 oxide and nitride films the median was 0.8 too, but that range was 0.5 to 1.6, and it predicted the changes between one laboratory's films no better than assuming none. In–Zn and In–Ga–Zn oxides read 0.45 to 0.75, and no oxide of Hf or Zr could be checked. Other temperatures are nearly unchecked, and the cold values can be much lower still, as Si₃N₄'s was at 100 K.", "at_300_k_w_per_m_k": 0.718, "along_x_y_and_z_at_300_k_w_per_m_k": [0.729, 0.693, 0.732], "by_temperature_w_per_m_k": {"100 K": 0.346, "150 K": 0.485, "200 K": 0.586, "250 K": 0.662, "300 K": 0.718, "400 K": 0.793, "500 K": 0.839, "600 K": 0.868}}, "dielectric_response": {"method": "Perturbation theory in r²SCAN+rVV10 by our DFT code, on a shifted 2×2×2 mesh, with the ions' part from the harmonic modes at Γ. One soft mode can dominate that part in a cell.", "known_error": "These weren't themselves checked against measurements. In 356 oxide cells both constants were a median 2% above those of a method in VASP, whose static constant erred by about 25% against measured oxides. That one was 1.6 to 1.8 times too high for five of nine films with much La or Zr, and only 0.4 to 0.6 of the four highest measured constants, those of Nb₂O₅, SrTa₂O₆, LaLuO₃ and a bismuth borate.", "electronic_dielectric_constant": 3.07, "static_dielectric_constant": 10.5, "mean_born_charges_e": {"Al": 2.89, "Hf": 4.59, "O": -2.0, "Si": 3.44}}, "run_times": ["r²SCAN+rVV10 relaxation, perturbation theory with a field and Allen–Feldman sums in our DFT code (102 atoms): 553 s on 16 vCPUs (AMD EPYC)."]}